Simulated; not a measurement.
{"formula": "CuMgInF6", "space_group": "P4_2nm", "property": "band gap", "method": {"name": "HSE06, without phonons or spin–orbit coupling, but for the values that name the coupling", "program": "dft", "known_error": "In our tests on 80 compounds of Cu or Ag, HSE06 missed the measured gap by 0.35 eV on average, and was usually too narrow."}, "notes": ["The change that spin–orbit coupling makes to the gap is from HSE06 made self-consistent with it.", "The remaining notes are on the crystal's structure and ground state.", "r²SCAN puts Cu's and Ag's filled d levels too high, so such a compound's gap is typically 1 to 2 eV too narrow, and can close."], "values": {"band_gap_eV": 1.63, "gap_type": "indirect", "valence_top_at": "R", "conduction_bottom_at": "Γ", "least_direct_gap_eV": 1.74, "least_direct_gap_at": "Γ", "band_gap_with_spin_orbit_eV": 1.6, "least_direct_gap_with_spin_orbit_eV": 1.7}, "structure": {"cell": {"a": 4.847, "c": 9.716}, "sites": [["Cu", "2a", 0, 0, 0], ["Mg", "2a", 0, 0, 0.3332], ["In", "2a", 0, 0, 0.6682], ["F", "4c", 0.1872, 0.1872, 0.4952], ["F", "4c", 0.198, 0.198, 0.1833], ["F", "4c", 0.2124, 0.2124, 0.8224]], "relaxed_in": "r²SCAN", "starting_structure": "a calculated one from the Alexandria database"}, "ground_state": {"method": "r²SCAN", "program": "dft", "energy_above_hull_meV_per_atom": 108, "band_gap_eV": 0.0, "magnetic_order": "none"}, "notes_on_the_results": {"notes": ["The structure was relaxed as a metal's, since r²SCAN leaves it no gap."]}, "run_times": {"this_property": ["HSE06 single point (18 atoms, 64 k-points): 26 s on 16 vCPUs (AMD EPYC).", "r²SCAN+SOC single point with band energies (18 atoms, 128 k-points, with a search for the band edges over many further k-points): 29 s on 16 vCPUs (AMD EPYC).", "HSE06 single point with band energies (18 atoms, 75 k-points, bands at 5 k-points): 42 s on 16 vCPUs (AMD EPYC).", "HSE06+SOC single point with band energies (18 atoms, 75 k-points, bands at 2 k-points): 3.6 min on 32 vCPUs (AMD EPYC).", "Together these used 2.4 vCPU-hours."]}}